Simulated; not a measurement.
{"formula": "Ta3S2", "space_group": "Aem2", "property": "phonon spectrum", "method": {"name": "harmonic phonons by finite displacements in r²SCAN", "program": "The DFT code for the forces and phonopy 4.13 for the interpolation, with our own scripts for the force constants and sums", "known_error": "In our tests on crystals that r²SCAN makes metals without moments, the entropy at 298 K was typically 2% from the measured one and at worst 13% too low (13 crystals), the highest optical frequency at Γ, without any longitudinal shift, typically 4% and at worst 14% (14), and the zone's boundary wasn't tested."}, "notes": ["The force constants are from frozen waves at 6 distinct wavevectors, on a superlattice that is at least 11 Å across.", "The electrons are smeared by 0.15 eV, which weakens any anomaly that comes from the Fermi surface.", "The sums over the modes are given whether or not the crystal survives to each temperature, and leave out anharmonicity, thermal expansion and the electrons' part.", "The k-points can move a metal's low modes far: in our tests a denser mesh raised one by half in one metal, and made a large imaginary one real in another.", "An instability that the Fermi surface causes between the calculated wavevectors could be missed, as could a weak one to a uniform strain.", "The Debye temperature is that of a Debye spectrum with the same mean frequency, and can lie far from the usual one, which rests on the sound waves.", "The dispersion's lines are in the reciprocal axes of the conventional cell, and run from Γ up to the wave that doubles the primitive cell. A point with * is interpolated, which is least sure for the lowest branches, and can make a real mode imaginary.", "Wavevectors q are in the reciprocal axes of the conventional cell. After ≡ comes the shortest equivalent one.", "The values leave out spin–orbit coupling."], "caution": "Some of these results are doubtful; see the notes after them.", "values": {"has_imaginary_modes": false, "highest_frequency_cm-1": 395, "optical_frequencies_at_gamma_cm-1": [89, 95, 96, 102, 105, 108, 117, 117, 122, 126, 127, 128, 130, 131, 133, 136, 137, 140, 147, 149, 150, 150, 152, 160, 162, 162, 163, 165, 176, 178, 199, 200, 234, 268, 270, 281, 284, 291, 292, 304, 304, 305, 322, 323, 331, 336, 338, 346, 350, 360, 372, 375, 382, 383, 387, 391, 393], "frequencies_at_zone_boundary_cm-1": {"q = (0, 0, 1) ≡ (0, 1, 0)": [39, 41, 60, 61, 69, 99, 103, 108, 110, 119, 120, 121, 124, 124, 126, 126, 134, 134, 134, 136, 139, 146, 146, 151, 153, 153, 157, 164, 164, 166, 167, 174, 175, 200, 201, 234, 267, 271, 278, 286, 292, 296, 296, 311, 312, 313, 322, 334, 337, 339, 340, 352, 364, 372, 374, 383, 384, 387, 389, 393], "q = (1/2, 0, 0)": [43, 48, 68, 83, 88, 102, 107, 108, 108, 113, 113, 121, 124, 125, 128, 131, 134, 137, 139, 142, 144, 144, 145, 147, 149, 154, 157, 158, 161, 166, 167, 174, 175, 195, 195, 233, 266, 269, 280, 282, 291, 294, 300, 310, 312, 313, 325, 326, 335, 343, 345, 348, 361, 376, 377, 384, 384, 387, 390, 392], "q = (1/2, 0, 1) ≡ (1/2, 1, 0)": [63, 70, 70, 72, 76, 88, 95, 99, 114, 117, 117, 117, 126, 128, 129, 133, 137, 139, 139, 140, 143, 143, 145, 147, 152, 155, 156, 159, 159, 166, 167, 171, 176, 195, 195, 233, 265, 269, 280, 285, 291, 295, 302, 307, 309, 320, 321, 328, 334, 342, 343, 349, 361, 377, 377, 383, 385, 387, 390, 392], "q = (0, 1/2, 1/2)": [74, 74, 75, 75, 100, 100, 106, 106, 118, 118, 121, 121, 124, 124, 128, 128, 135, 135, 137, 137, 140, 140, 148, 148, 150, 150, 160, 160, 166, 166, 187, 187, 188, 188, 199, 199, 272, 272, 300, 300, 304, 304, 308, 308, 310, 310, 315, 315, 320, 320, 334, 334, 372, 372, 382, 382, 390, 390, 395, 395], "q = (1/2, 1/2, 1/2)": [83, 83, 86, 86, 96, 96, 109, 109, 114, 114, 122, 122, 122, 122, 128, 128, 136, 136, 139, 139, 142, 142, 147, 147, 150, 150, 162, 162, 167, 167, 183, 183, 186, 186, 196, 196, 269, 269, 303, 303, 305, 305, 309, 309, 310, 310, 313, 313, 319, 319, 329, 329, 373, 373, 386, 386, 392, 392, 392, 392]}, "dispersion_cm-1": {"(ζ, 0, 0)": {"ζ = 0": [0, 0, 0, 89, 95, 96, 102, 105, 108, 117, 117, 122, 126, 127, 128, 130, 131, 133, 135, 137, 140, 147, 149, 150, 150, 152, 160, 162, 162, 163, 165, 176, 178, 199, 200, 234, 268, 270, 281, 284, 291, 292, 304, 304, 305, 322, 323, 331, 336, 338, 346, 350, 360, 372, 375, 382, 383, 387, 391, 393], "ζ = 1/4*": [27, 28, 56, 83, 91, 93, 107, 110, 111, 112, 115, 121, 123, 126, 128, 131, 133, 136, 136, 138, 141, 147, 148, 150, 151, 155, 158, 159, 161, 163, 167, 175, 177, 197, 198, 234, 267, 269, 280, 283, 290, 293, 301, 307, 308, 318, 325, 328, 336, 340, 347, 348, 361, 374, 376, 383, 384, 385, 392, 392], "ζ = 1/2": [43, 48, 68, 83, 88, 102, 107, 108, 108, 113, 113, 121, 124, 125, 128, 131, 134, 137, 139, 142, 144, 144, 145, 147, 149, 154, 157, 158, 161, 166, 167, 174, 175, 195, 195, 233, 266, 269, 280, 282, 291, 294, 300, 310, 312, 313, 325, 326, 335, 343, 345, 348, 361, 376, 377, 384, 384, 387, 390, 392]}, "(0, ζ, 0)": {"ζ = 0": [0, 0, 0, 89, 95, 96, 102, 105, 108, 117, 117, 122, 126, 127, 128, 130, 131, 133, 135, 137, 140, 147, 149, 150, 150, 152, 160, 162, 162, 163, 165, 176, 178, 199, 200, 234, 268, 270, 281, 284, 291, 292, 304, 304, 305, 322, 323, 331, 336, 338, 346, 350, 360, 372, 375, 382, 383, 387, 391, 393], "ζ = 1/2*": [23, 24, 40, 75, 83, 97, 105, 107, 112, 113, 121, 122, 125, 126, 127, 128, 131, 133, 136, 137, 139, 145, 149, 150, 152, 152, 158, 163, 164, 165, 165, 174, 177, 200, 201, 234, 267, 270, 279, 285, 292, 293, 299, 306, 310, 318, 322, 333, 337, 338, 343, 352, 362, 372, 375, 383, 383, 387, 390, 393], "ζ = 1": [39, 41, 60, 61, 69, 99, 103, 108, 110, 119, 120, 121, 124, 124, 126, 126, 134, 134, 134, 136, 139, 146, 146, 151, 153, 153, 157, 164, 164, 166, 167, 174, 175, 200, 201, 234, 267, 271, 278, 286, 292, 296, 296, 311, 312, 313, 322, 334, 337, 339, 340, 352, 364, 372, 374, 383, 384, 387, 389, 393]}, "(0, 0, ζ)": {"ζ = 0": [0, 0, 0, 89, 95, 96, 102, 105, 108, 117, 117, 122, 126, 127, 128, 130, 131, 133, 135, 137, 140, 147, 149, 150, 150, 152, 160, 162, 162, 163, 165, 176, 178, 199, 200, 234, 268, 270, 281, 284, 291, 292, 304, 304, 305, 322, 323, 331, 336, 338, 346, 350, 360, 372, 375, 382, 383, 387, 391, 393], "ζ = 1/2*": [70, 71, 77, 82, 94, 100, 103, 112, 119, 120, 120, 121, 125, 126, 127, 128, 133, 136, 136, 136, 139, 141, 148, 148, 149, 150, 160, 160, 164, 168, 187, 187, 187, 189, 198, 199, 272, 274, 298, 301, 303, 305, 308, 309, 309, 310, 315, 316, 318, 322, 332, 336, 371, 372, 381, 383, 390, 391, 394, 395], "ζ = 1": [39, 41, 60, 61, 69, 99, 103, 108, 110, 119, 120, 121, 124, 124, 126, 126, 134, 134, 134, 136, 139, 146, 146, 151, 153, 153, 157, 164, 164, 166, 167, 174, 175, 200, 201, 234, 267, 271, 278, 286, 292, 296, 296, 311, 312, 313, 322, 334, 337, 339, 340, 352, 364, 372, 374, 383, 384, 387, 389, 393]}}, "density_of_states": {"bin_width_cm-1": 20, "percent_of_modes": [0, 1, 2, 3, 5, 9, 16, 11, 8, 5, 1, 1, 0, 4, 5, 9, 7, 1, 4, 9]}, "mean_frequency_cm-1": 214, "mean_frequency_by_element_cm-1": {"Ta": 148, "S": 314}, "debye_temperature_of_the_mean_frequency_K": 411, "widest_gap_cm-1": 31, "branch_groups": [{"branches": 36, "range_cm-1": [0, 234], "kinetic_energy_percent": {"Ta": 94}}, {"branches": 16, "range_cm-1": [265, 352], "kinetic_energy_percent": {"S": 89, "Ta": 11}}, {"branches": 8, "range_cm-1": [360, 395], "kinetic_energy_percent": {"S": 93}}], "zero_point_energy_meV_per_atom": 39.9, "vibrational_free_energy_meV_per_atom": {"50 K": 40, "100 K": 37, "200 K": 22, "298 K": -3, "600 K": -122, "1000 K": -337}, "vibrational_entropy_J_per_K_mol_atoms": {"50 K": 2.3, "100 K": 8.5, "200 K": 20.2, "298 K": 28.7, "600 K": 45.2, "1000 K": 57.7}, "isochoric_heat_capacity_J_per_K_mol_atoms": {"50 K": 5.4, "100 K": 13.0, "200 K": 20.1, "298 K": 22.5, "600 K": 24.3, "1000 K": 24.7}, "isochoric_specific_heat_at_298_K_J_per_g_K": 0.185, "mean_on_site_force_constant_N_per_m": {"Ta": 269, "S": 197}, "rms_displacement_along_one_axis_at_298_K_Å": {"Ta": 0.057, "S": 0.068}, "rms_displacement_along_one_axis_at_0_K_Å": {"Ta": 0.027, "S": 0.044}, "rms_displacement_by_axis_at_298_K_Å": {"Ta": {"a": 0.055, "b": 0.058, "c": 0.058}, "S": {"a": 0.066, "b": 0.069, "c": 0.069}}}, "structure": {"cell": {"a": 7.497, "b": 17.327, "c": 5.645}, "sites": [["Ta", "4c", 0.0055, 0.25, 0], ["Ta", "4c", 0.3423, 0.25, 0.2669], ["Ta", "8d", 0.1045, 0.1082, 0.2517], ["Ta", "8d", 0.2802, 0.1669, 0.7445], ["S", "8d", 0.1717, 0.0412, 0.8773], ["S", "8d", 0.4155, 0.1172, 0.3749]], "relaxed_in": "r²SCAN", "starting_structure": "a measured one from the Crystallography Open Database"}, "ground_state": {"method": "r²SCAN", "program": "dft", "energy_above_hull_meV_per_atom": 0, "magnetic_order": "none"}, "notes_on_the_results": {"notes": ["The zone's boundary is listed only where a wave doubles the cell. The softest mode there has 93% of its kinetic energy on Ta, and moves the atoms mostly along c. Ta moves furthest.", "It's calculated as a metal, without LO–TO splitting, so if the real crystal has a gap, the top of each band of modes may be too low.", "The remaining notes are on the crystal's structure and ground state.", "The ground state's bands, in r²SCAN, touch or overlap only slightly, and that functional can close a real gap."]}, "run_times": {"this_property": ["r²SCAN single point, 141 runs: from 21 s (20 atoms, 128 k-points) to 85 s (40 atoms, 64 k-points) on 16 vCPUs, summing to 2.3 h.", "phonopy, phonon spectrum and thermal properties from given force constants (20 atoms): 2 s on 4 vCPUs (AMD EPYC).", "phonopy, phonon density of states from given force constants (20 atoms): 2 s on 4 vCPUs (AMD EPYC).", "phonopy, phonon dispersion from given force constants (20 atoms): 1 s on 4 vCPUs (AMD EPYC).", "Together these used 37 vCPU-hours."]}}